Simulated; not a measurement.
{"formula": "KCoTiS3", "space_group": "P2_1/m", "property": "orbital make-up of the electronic states", "method": {"name": "r²SCAN, with Löwdin's projections of the states", "program": "our DFT code", "known_error": "In our tests on 61 crystals, our DFT code and VASP agreed within 0.05 eV on a centre and 1 point on a share nine times in ten, but another choice of orbitals often changes a share by 10 to 60% of itself, and typically moves a centre by 0.1 eV, or by 0.3 for an early metal's d and 0.7 for a metal's p."}, "notes": ["Our DFT code projects the states on free atoms' orbitals, made orthogonal by Löwdin's method, and our own script averages over energy, so counts and shares are approximate.", "A shell's centre is the mean energy of the middle 80% of its filled states, over all its element's atoms, and its marks are the means around their 10% and 90% points. Its count includes its share of the bonds, so a formally empty shell has one too.", "Energies are from the valence-band top, and states are counted down to −12 eV, or −17 for K 3p, Ti 3d and S 3p. A shell may have gaps between its marks, so its centre is a mean and needn't be a level. Weight in a distant band can pull a mark far out, and the centre too.", "The shares of the highest filled and the lowest empty state are means over any states that are degenerate with them. Those within 0.3 eV can differ, since a flatter band nearby can outweigh that state.", "The rest of the states lies in shells that aren't named, such as most elements' outer s, or in no orbital, as between the atoms. Most metals' empty p shells aren't projected on, so their neighbours' counts and shares take in part of that weight.", "The remaining notes are on the crystal's structure and ground state.", "r²SCAN's large moments can open a gap in a chalcogenide or pnictide of Fe, Co or Ni that is really a metal, as FeSe is, though a real gap may also be over twice as wide.", "r²SCAN can choose the wrong magnetic order, or give one to a crystal that really has none."], "structure": {"cell": {"a": 8.294, "b": 3.568, "c": 9.106, "beta": 113.16}, "sites": [["K", "2e", 0.2325, 0.25, 0.2504], ["Co", "2e", 0.0788, 0.25, 0.61], ["Ti", "2e", 0.6876, 0.25, 0.16], ["S", "2e", 0.1213, 0.25, 0.867], ["S", "2e", 0.528, 0.25, 0.8606], ["S", "2e", 0.7802, 0.25, 0.4473]], "relaxed_in": "r²SCAN", "starting_structure": "a calculated one from the Alexandria database"}, "values": {"filled_shells": {"K 3p": {"electrons_per_atom": 6.0, "centre_eV": -14.45, "lower_mark_eV": -14.7, "upper_mark_eV": -14.0}, "Co 3d": {"electrons_per_atom": 7.6, "centre_eV": -2.5, "lower_mark_eV": -4.9, "upper_mark_eV": -0.7}, "Ti 3d": {"electrons_per_atom": 2.7, "centre_eV": -3.11, "lower_mark_eV": null, "upper_mark_eV": -0.7}, "S 3p": {"electrons_per_atom": 4.8, "centre_eV": -3.62, "lower_mark_eV": -5.5, "upper_mark_eV": -1.4}}, "shares_within_0.3_eV_of_the_valence_band_top_percent": {"Co 3d": 41, "S 3p": 29, "Ti 3d": 25, "the rest": 5}, "shares_within_0.3_eV_of_the_conduction_band_bottom_percent": {"Ti 3d": 60, "Co 3d": 24, "S 3p": 10, "the rest": 7}, "shares_of_the_highest_filled_state_percent": {"S 3p": 35, "Ti 3d": 32, "Co 3d": 28, "the rest": 5}, "shares_of_the_lowest_empty_state_percent": {"Ti 3d": 73, "Co 3d": 9, "S 3p": 8, "the rest": 10}}, "ground_state": {"method": "r²SCAN", "program": "our DFT code", "energy_above_hull_meV_per_atom": 0, "magnetic_order": "antiferromagnetic"}, "notes_on_the_results": {"notes": ["Part of Ti 3d lies far down, among the s bands, which pull its lower mark down to −7.7 eV, so that isn't given as a value.", "The highest energy at which K 3p holds most of the states is −14.13 eV, with no empty range between that and the next filled states.", "The remaining notes are on the crystal's structure and ground state.", "Against the structure on which the magnetic orders were first compared, the lowest one's relaxation shifts atoms by up to 0.09 Å."]}, "run_times": {"this_property": ["Our DFT code, r²SCAN single point with density of states (12 atoms, 128 k-points, 896-point k-mesh for the density of states, spin-polarised): 4.9 min on 16 vCPUs (Intel Xeon)."]}}